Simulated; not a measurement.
{"formula": "La5Ir2Sn", "space_group": "I4/mcm", "property": "orbital make-up of the electronic states", "method": {"name": "r²SCAN, with Löwdin's projections of the states", "program": "our DFT code", "known_error": "In our tests on 61 crystals, our DFT code and VASP agreed within 0.05 eV on a centre and 1 point on a share nine times in ten, but another choice of orbitals often changes a share by 10 to 60% of itself, and typically moves a centre by 0.1 eV, or by 0.3 for an early metal's d and 0.7 for a metal's p."}, "notes": ["Our DFT code projects the states on free atoms' orbitals, made orthogonal by Löwdin's method, and our own script averages over energy, so counts and shares are approximate.", "A shell's centre is the mean energy of the middle 80% of its filled states, over all its element's atoms, and its marks are the means around their 10% and 90% points. Its count includes its share of the bonds, so a formally empty shell has one too.", "Energies are from the Fermi level, and states are counted down to −12 eV, or −17 for La 5d, Sn 5s and Sn 5p. A shell may have gaps between its marks, so its centre is a mean and needn't be a level. Weight in a distant band can pull a mark far out, and the centre too.", "Densities of states are of both spins, and are converged to about 5%, except beside narrow peaks and in dips. Those at the Fermi level are averaged over about 0.1 eV, so beside a steep edge they take in its tail.", "The rest of the states lies in shells that aren't named, such as most elements' outer s, or in no orbital, as between the atoms. Most metals' empty p shells aren't projected on, so their neighbours' counts and shares take in part of that weight.", "The d shell of La is wide enough to take in part of the neighbours' states, so its weight in the filled states and at the Fermi level can be too high.", "The f shell of La is empty in the free atom, so its count is mixed in from other states, and its weight in the filled states and at the Fermi level depends much on the projection.", "These states are calculated without spin–orbit coupling, which would split Ir 5d and Sn 5p."], "caution": "The crystal's structure or ground state is in some doubt; see the notes after the results.", "values": {"filled_shells": {"La 5d": {"electrons_per_atom": 2.1, "centre_eV": -2.03, "lower_mark_eV": -4.2, "upper_mark_eV": -0.2}, "La 4f": {"electrons_per_atom": 0.2, "centre_eV": -1.74, "lower_mark_eV": -3.3, "upper_mark_eV": -0.2}, "Ir 5d": {"electrons_per_atom": 8.0, "centre_eV": -2.62, "lower_mark_eV": -3.3, "upper_mark_eV": -1.9}, "Sn 5s": {"electrons_per_atom": 1.4, "centre_eV": -7.1, "lower_mark_eV": -7.3, "upper_mark_eV": -6.2}, "Sn 5p": {"electrons_per_atom": 3.0, "centre_eV": -1.66, "lower_mark_eV": -2.8, "upper_mark_eV": -0.8}}, "states_at_the_fermi_level_per_eV_per_atom": 0.89, "mean_states_per_eV_per_atom_in_ranges_from_the_fermi_level": {"−1.5 to 0 eV": 0.62, "−0.3 to 0 eV": 0.95, "0 to 0.3 eV": 0.8, "0 to 1.5 eV": 1.24}, "shares_at_the_fermi_level_percent": {"La 5d": 66, "Ir 5d": 7, "La 4f": 7, "Sn 5p": 5, "the rest": 15}, "states_at_the_fermi_level_per_eV_per_atom_of_its_element": {"La 5d": 0.94, "La 4f": 0.093, "Ir 5d": 0.26, "Sn 5s": 0.031, "Sn 5p": 0.32}}, "structure": {"cell": {"a": 8.134, "c": 14.198}, "sites": [["La", "4c", 0, 0, 0], ["La", "16l", 0.1605, 0.6605, 0.1322], ["Ir", "8h", 0.3586, 0.8586, 0], ["Sn", "4a", 0, 0, 0.25]], "relaxed_in": "r²SCAN", "starting_structure": "a calculated one from the Alexandria database"}, "ground_state": {"method": "r²SCAN", "program": "our DFT code", "energy_above_hull_meV_per_atom": 6, "magnetic_order": "ferromagnetic", "kind_of_order_is_decided_in_this_method": false}, "notes_on_the_results": {"notes": ["Within 1.5 eV of the Fermi level the density of states, per eV and atom and averaged over about 0.1 eV, is highest (1.74) at +1.25 eV. Within 1.5 eV of the Fermi level it is lowest (0.12) at −1.00 eV.", "The remaining notes are on the crystal's structure and ground state.", "DFT often gives a metal weak moments that the real one lacks, so this one's may not be real."]}, "run_times": {"this_property": ["Our DFT code, r²SCAN single point with density of states (16 atoms, 5×5×5 k-mesh, 10×10×10 k-mesh for the density of states, spin-polarised): 1.7 min on 16 vCPUs (AMD EPYC)."]}}